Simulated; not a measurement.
{"formula": "TiAgZnIn", "space_group": "P4mm", "property": "plasma frequency and Fermi velocity", "method": {"name": "r²SCAN", "program": "The DFT code and BoltzTraP2 26.3.1", "known_error": "In our tests on 28 metals, its plasma frequencies missed the measured ones by 13% in the median and were mostly too high, most of all in the magnets Fe and FeSn, at 1.7 and 2.6 times the measured."}, "notes": ["BoltzTraP2 interpolated the bands from 366 irreducible k-points. The sums over the Fermi surface are at 300 K, without spin–orbit coupling. The plasma frequency is Drude's, unscreened. All electrons are taken to have one mean free path λ, which isn't calculated. Correlations that make electrons heavier are left out.", "These are the figures of the magnetic order that is given, and can change much with that order.", "The remaining notes are on the crystal's structure and ground state.", "r²SCAN can give a metal moments that are too large, or that the real one lacks, and can choose the wrong order."], "values": {"plasma_frequency_eV": 3.77, "rms_fermi_velocity_1e5_m_per_s": 5.63, "resistivity_times_mean_free_path_1e-16_ohm_m2": 20.1, "lowest_plasma_frequency_eV": 3.02, "highest_plasma_frequency_eV": 4.1, "resistivity_times_mean_free_path_along_best_axis_1e-16_ohm_m2": 16.8, "resistivity_times_mean_free_path_along_worst_axis_1e-16_ohm_m2": 33.7}, "structure": {"cell": {"a": 2.995, "c": 7.785}, "sites": [["Ti", "1a", 0, 0, 0], ["Ag", "1a", 0, 0, 0.4461], ["Zn", "1b", 0.5, 0.5, 0.2256], ["In", "1b", 0.5, 0.5, 0.7209]], "relaxed_in": "r²SCAN", "starting_structure": "a calculated one from the Alexandria database"}, "ground_state": {"method": "r²SCAN", "program": "dft", "energy_above_hull_meV_per_atom": 61, "magnetic_order": "antiferromagnetic"}, "notes_on_the_results": {"notes": ["The plasma frequency is 4.10 eV in the ab plane and 3.02 along c, with a root mean square of 3.77. On their own k-mesh, these sums have 0.30 states per eV and atom at the Fermi level.", "The resistivity times λ is 16.8 × 10⁻¹⁶ Ω m² in the ab plane and 33.7 along c, with a harmonic mean of 20.1."]}, "run_times": {"this_property": ["r²SCAN single point with band energies, 5 runs (8 atoms, 1,536 k-points, spin-polarised): from 35 s (bands at 63 k-points) to 72 s (bands at 366 k-points) on 16 vCPUs, summing to 4.3 min.", "BoltzTraP2, band interpolation and Boltzmann transport, 3 runs (8 atoms): from 7 s (10 bands, 63 irreducible k-points) to 11 s (12 bands, 366 irreducible k-points) on 4 vCPUs (Intel Xeon), summing to 26 s.", "Together these used 71 vCPU-minutes."]}}